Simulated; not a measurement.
{"formula": "SrPbBr2F2", "space_group": "P4mm", "property": "refractive index and optical absorption", "method": {"name": "r²SCAN by independent particles, moved to HSE06's gap, without excitons, local fields, phonons or spin–orbit coupling", "program": "dft", "known_error": "In our tests on 54 crystals with direct gaps over 1.2 eV, it missed the refractive index measured below the gap by 3% on average, while Abbe numbers were about a quarter too high, and absorption near the edge was often only half the measured."}, "notes": ["If p, d or f levels of Pb form a band edge, spin–orbit coupling mixes them, which can shrink the spread between polarisations.", "The onsets share the error of HSE06's gap. In our tests on ten halides of Tl or Pb, HSE06 without spin–orbit coupling missed the measured gap by 0.3 eV on average, either way.", "In our tests on five halides of Tl or Pb, HSE06's gap with the coupling was 0.4 to 1.0 eV narrower than the measured one.", "The remaining notes are on the crystal's structure and ground state.", "Without spin–orbit coupling, the gap in r²SCAN of a halide of Tl or Pb is typically about 10% too narrow.", "With spin–orbit coupling a gap in r²SCAN is usually too narrow, so it needn't be nearer the real one than the gap without."], "caution": "Some of these results are doubtful; see the notes after them.", "structure": {"cell": {"a": 4.204, "c": 7.543}, "sites": [["Sr", "1a", 0, 0, 0], ["Pb", "1b", 0.5, 0.5, 0.373], ["Br", "1a", 0, 0, 0.5296], ["Br", "1b", 0.5, 0.5, 0.8322], ["F", "2c", 0.5, 0, 0.1784]], "relaxed_in": "r²SCAN", "starting_structure": "a calculated one from the Open Quantum Materials Database"}, "values": {"refractive_index_at_long_wavelengths": 1.98, "electronic_permittivity": 3.93, "refractive_index_at_589_nm": 2.04, "refractive_index_at_589_nm_by_polarisation": {"across c": 2.07, "along c": 1.97}, "birefringence_at_long_wavelengths": 0.086, "birefringence_at_589_nm": 0.097, "abbe_number": 25, "onset_of_direct_absorption_at_1_per_μm_eV": 4.4, "onset_above_band_gap_eV": 0.07, "onset_of_direct_absorption_at_10_per_μm_eV": 5.15, "direct_absorption_at_589_nm_per_μm": 0, "efficiency_of_an_ideal_solar_cell_0.5_μm_thick_by_direct_absorption_percent": 0.0}, "ground_state": {"method": "r²SCAN", "program": "dft", "energy_above_hull_meV_per_atom": 30, "magnetic_order": "none"}, "notes_on_the_results": {"notes": ["Every transition is moved up by 0.58 eV, which makes the least direct gap 4.38 eV, as in HSE06. The band gap in HSE06 is 4.32 eV, and without phonons nothing is absorbed between the two.", "The transition across r²SCAN's least direct gap, at Z, is allowed: its Kane energy 2|p|²/m is 2.51 eV, as a mean over polarisations (0.00 across c and 7.5 along c).", "Some polarisation reaches 1 per μm at 4.38 eV, and at 4.73 eV all of them do, a spread of 0.36 eV. By axis, it is first reached at 4.73 eV across c and 4.38 eV along c.", "Up to 11 eV, the mean ε₂, smoothed by 0.1 eV, has peaks of 7.8 at 6.1 eV and 5.2 at 8.5 eV.", "Spin–orbit coupling, which is left out, narrows the least direct gap by 0.47 eV, and may move the onsets by as much."]}, "run_times": {"this_property": ["HSE06 single point with band energies (6 atoms, 75 k-points, bands at 6 k-points): 16 s on 16 vCPUs (Intel Xeon).", "r²SCAN single point with independent-particle optics (6 atoms, 128 k-points, 57 bands, k·p interpolation between the k-points): 29 s on 4 vCPUs (Intel Xeon).", "r²SCAN single point with independent-particle optics (6 atoms, 128 k-points, 1 k-point for the optics, 19 empty bands): 14 s on 4 vCPUs (Intel Xeon).", "Together these used 7.1 vCPU-minutes."]}}